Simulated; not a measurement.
{"formula": "TlMo6S8", "space_group": "R-3", "property": "surface energy and work function", "of": {"face": "(1 0 -1 1)", "terminations": ["Tl, with S at 0.81 Å beneath it as cut", "S, with Mo at 0.75 Å beneath it as cut"]}, "method": {"name": "r²SCAN on a slab", "program": "dft", "known_error": "In our r²SCAN tests, work functions were 0.2 eV too low on average and up to 0.7 (37 faces of 16 crystals), and five elements' mean surface energies within 21% of measurement; compounds' are untested."}, "notes": ["The surface stress is rough: in our test on one face of a metal, it went from 0.8 to 1.9 N/m with the mesh and the thickness.", "The cut breaks 9.0 Tl–S (2.91 to 3.26 Å) and 4.5 Mo–S (2.59 Å) bonds per nm², for the two new faces together.", "The slab's two sides differ, so its energy and stress are their means, and any pair of numbers is in the order of the terminations.", "The slab is bare and stoichiometric. A learned potential (PET-OMat) chose its cut and starting positions, from which r²SCAN relaxed it, with its middle held. A reconstruction may have been missed, and no other thickness was tried.", "The values leave out spin–orbit coupling."], "caution": "Some of these results are doubtful; see the notes after them.", "structure": {"cell": {"a": 9.325, "c": 11.71}, "sites": [["Tl", "3a", 0, 0, 0], ["Mo", "18f", 0.0084, 0.1684, 0.4041], ["S", "6c", 0, 0, 0.2483], ["S", "18f", 0.018, 0.3719, 0.2494]], "relaxed_in": "r²SCAN", "starting_structure": "a calculated one from the Materials Project", "slab": {"atoms": 30, "thickness_A": 13.3, "surface_cell": {"a": 6.65, "b": 6.65, "gamma": 91.0}}}, "values": {"mean_surface_energy_J_per_m2": 0.36, "work_function_eV": [4.15, 5.32], "mean_tensile_surface_stress_averaged_over_directions_N_per_m": 0.3, "outer_atoms_move_out_from_slab_middle_A": [{"Tl": -0.13}, {"S": -0.13}]}, "ground_state": {"method": "r²SCAN", "program": "dft", "energy_above_hull_meV_per_atom": 35, "magnetic_order": "none"}, "notes_on_the_results": {"notes": ["The slab loses the crystal's weak moments, of up to 0.03 μB, so its energy is counted from the crystal without them. A run can lose moments even where they would lower its energy, so a slab with moments may be lower.", "The atoms of so soft a crystal can stay where the learned potential left them, with forces under the limit, so the outer atoms' moves are unsure.", "Another cut of this face gives 0.34 J/m²."]}, "run_times": {"this_property": ["The learned potential PET-OMat, first guess at the structure, which DFT may not use (15 atoms): 11 s on 4 vCPUs (AMD EPYC).", "The learned potential PET-OMat, screening and relaxations of candidate slabs, 4 runs: from 98 s (at most 96 atoms, 1 face) to 5.0 min (at most 96 atoms, 15 faces) on 16 vCPUs (AMD EPYC), summing to 11 min.", "r²SCAN relaxation in a fixed cell, 5 runs (spin-polarised, cell with vacuum): from 9.0 min (45 atoms, 24 k-points, 13 steps) to 17 min (30 atoms, 36 k-points, 12 steps) on 16 vCPUs (Intel Xeon), summing to 66 min.", "r²SCAN single point, 9 runs: from 49 s (15 atoms, 810 k-points) to 7.0 min (30 atoms, 360 k-points, spin-polarised) on 16 vCPUs (Intel Xeon), summing to 34 min.", "Together these used 30 vCPU-hours.", "These runs were for 4 cuts of its faces together."]}}